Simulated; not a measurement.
{"material": "amorphous Hf₆₄Al₃₆ oxynitride with 47% N", "nominal_atomic_percent": {"Al": 14.55, "Hf": 25.87, "N": 28.0, "O": 31.57}, "how_its_cells_were_made": "The learned potential PET-MAD-S 1.6 cooled 6 melts of about 101 atoms (starting temperature 4200 to 4500 K) at 93 to 99 K/ps, with its pressure corrected to DFT's, to 45% of their starting temperature, and then to 300 K in a few ps. VASP, in r²SCAN+rVV10 without spin, then relaxed each glass's atoms and volume at 0 K. Springs kept the hot anions from pairing. So fast a quench leaves more disorder than a real glass has, and the composition may really crystallise or unmix.", "cell": "Number 3 of 6. One cell's values scatter about the glass's.", "atoms_in_the_cell": {"Al": 15, "Hf": 27, "N": 29, "O": 33}, "structure": {"method": "A learned potential's quench, last relaxed in r²SCAN+rVV10 by our DFT code.", "cubic_cell_side_angstrom": 10.942, "positions_angstrom": {"Al": [[4.93, 9.55, 6.28], [6.73, 7.76, 8.04], [2.16, 10.19, 2.52], [7.58, 1.68, 1.24], [4.98, 2.5, 2.69], [8.03, 10.16, 6.0], [10.8, 6.44, 0.51], [4.32, 0.49, 0.42], [5.88, 6.99, 5.07], [9.78, 3.36, 10.76], [2.67, 4.74, 7.06], [1.28, 2.25, 6.93], [4.37, 8.59, 9.21], [7.71, 10.54, 8.89], [3.24, 2.84, 9.29]], "Hf": [[2.27, 10.55, 7.47], [8.13, 2.13, 4.01], [10.9, 10.26, 5.09], [1.31, 6.86, 2.77], [10.15, 9.02, 9.21], [5.34, 5.09, 7.97], [4.54, 7.66, 2.51], [0.36, 4.24, 5.02], [6.58, 9.68, 0.24], [6.77, 4.96, 2.78], [1.93, 3.83, 1.64], [6.35, 2.36, 9.62], [0.95, 1.28, 10.06], [0.25, 7.25, 6.34], [9.7, 9.93, 1.29], [6.53, 6.19, 10.59], [9.23, 7.48, 3.74], [8.07, 5.03, 5.78], [10.83, 1.55, 2.52], [9.26, 5.87, 8.76], [2.88, 1.38, 4.79], [5.75, 1.74, 6.21], [1.9, 9.1, 10.89], [5.38, 10.39, 3.6], [8.91, 2.24, 7.23], [3.67, 4.48, 4.38], [3.23, 6.07, 10.36]], "N": [[1.62, 5.77, 0.8], [4.96, 8.58, 4.65], [7.55, 2.92, 5.9], [8.82, 0.91, 2.37], [5.07, 5.9, 3.71], [3.23, 4.64, 8.79], [0.99, 10.21, 9.25], [7.95, 7.18, 9.39], [2.2, 1.62, 8.36], [8.61, 9.99, 10.49], [10.57, 7.27, 8.24], [6.3, 4.45, 9.74], [6.4, 0.69, 0.19], [2.71, 7.79, 9.7], [10.89, 8.34, 0.24], [9.93, 5.84, 5.41], [4.66, 2.61, 4.54], [1.78, 5.06, 3.59], [6.81, 0.32, 4.88], [7.32, 1.23, 8.16], [2.6, 8.39, 2.09], [6.63, 6.29, 6.7], [4.16, 0.35, 6.23], [0.43, 10.52, 3.11], [2.25, 3.37, 5.83], [5.78, 9.15, 2.05], [5.21, 6.93, 9.03], [1.28, 0.7, 5.94], [6.73, 2.85, 2.43]], "O": [[2.52, 0.02, 0.86], [1.45, 5.78, 6.46], [8.62, 4.32, 7.7], [2.15, 2.85, 10.79], [8.62, 8.75, 2.41], [10.33, 6.48, 2.25], [8.16, 2.71, 10.86], [4.42, 1.86, 10.18], [8.22, 4.28, 3.88], [5.19, 2.94, 7.84], [10.89, 0.56, 0.68], [8.9, 9.88, 7.76], [3.26, 10.63, 3.77], [1.03, 9.16, 6.48], [10.21, 2.74, 4.08], [4.13, 5.28, 6.22], [7.55, 5.94, 1.35], [4.68, 0.9, 2.14], [9.18, 8.98, 5.22], [10.74, 3.13, 6.73], [3.85, 9.17, 7.63], [4.75, 6.5, 0.8], [7.48, 6.64, 4.23], [4.38, 9.77, 10.58], [1.82, 2.22, 3.07], [10.85, 3.2, 1.23], [9.32, 0.64, 5.79], [0.36, 7.93, 4.25], [6.34, 9.34, 9.13], [6.64, 9.09, 6.71], [9.95, 5.15, 10.5], [10.36, 2.37, 9.38], [3.9, 3.8, 2.17]]}}, "density": {"method": "The volume that VASP's r²SCAN+rVV10 gave after the learned potential's quench.", "known_error": "It was 4% from the measured density (root mean square) in 45 oxide glasses and dense films.", "g_per_cm3": 7.81}, "thermal_conductivity": {"method": "Calculated by the harmonic theory of Allen and Feldman, in r²SCAN+rVV10 without spin, by our plane-wave PAW DFT code. That relaxed the cell's atoms again at its volume, to 0.003 eV/Å, and found its force constants by perturbation theory, at 500 eV and Γ. They were interpolated to 4×4×4 wavevectors, with the long-ranged forces of the Born charges. A mode's diffusivity sums its couplings to the others by the heat flux, and we gave that sum's delta function a Gaussian's standard deviation of 1.3 meV, which is four spacings of the lower half of the modes. The modes have Bose–Einstein statistics, and the structure is frozen at every temperature. Anharmonicity, the long free paths of sound waves, any electrons' heat and a film's interfaces are left out.", "known_error": "It usually reads low, and it failed its check on films. For about 55 bulk oxide glasses at room temperature, it gave a median 0.8 of the measured value, and 0.65 to 1.1 for eight in ten. About a quarter of those were measured as diffusivities, which we multiplied by our own heat capacities. For 19 oxide and nitride films the median was 0.8 too, but that range was 0.5 to 1.6, and it predicted the changes between one laboratory's films no better than assuming none. In–Zn and In–Ga–Zn oxides read 0.45 to 0.75, and no oxide of Hf or Zr could be checked. Other temperatures are nearly unchecked, and the cold values can be much lower still, as Si₃N₄'s was at 100 K.", "at_300_k_w_per_m_k": 0.725, "along_x_y_and_z_at_300_k_w_per_m_k": [0.689, 0.739, 0.749], "by_temperature_w_per_m_k": {"100 K": 0.342, "150 K": 0.469, "200 K": 0.576, "250 K": 0.661, "300 K": 0.725, "400 K": 0.81, "500 K": 0.86, "600 K": 0.89}}, "dielectric_response": {"method": "Perturbation theory in r²SCAN+rVV10 by our DFT code, on a shifted 2×2×2 mesh, with the ions' part from the harmonic modes at Γ. One soft mode can dominate that part in a cell.", "known_error": "These weren't themselves checked against measurements. In 356 oxide cells both constants were a median 2% above those of a method in VASP, whose static constant erred by about 25% against measured oxides. That one was 1.6 to 1.8 times too high for five of nine films with much La or Zr, and only 0.4 to 0.6 of the four highest measured constants, those of Nb₂O₅, SrTa₂O₆, LaLuO₃ and a bismuth borate.", "electronic_dielectric_constant": 5.0, "static_dielectric_constant": 19.1, "mean_born_charges_e": {"Al": 2.87, "Hf": 4.64, "N": -3.02, "O": -2.45}}, "run_times": ["r²SCAN+rVV10 relaxation, perturbation theory with a field and Allen–Feldman sums in our DFT code (104 atoms): 781 s on 16 vCPUs (AMD EPYC)."]}